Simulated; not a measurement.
{"material": "P6₃/mmc V₂AlC(0001) on I4/mmm TiGa₃(101)", "family": "joints between two conductors", "design": {"substrate": "TiGa3", "film": "V2AlC", "fit": 1}, "method": "One abrupt interface between two stoichiometric slabs in vacuum, at 0 K, with the film strained to the substrate. Indices are on the axes of each space group's standard setting. Each crystal was relaxed beforehand in r²SCAN+rVV10 in VASP. The learned potential PET-MAD ranked its faces and endings, and with D3 chose the arrangement, and but for magnetic metals and some other magnets set the film's thinning and inner displacements and each slab's far face, which DFT holds as they are. r²SCAN+rVV10 in our DFT code (PAW, 480 eV, dipole correction) relaxed up to 6 Å on each side of the interface, and the same atoms of each slab alone, for up to three pairs of endings. The values are those of the pair with the highest work of separation less the cost of its two cuts, which is the potential's less what the bare slabs gain in DFT.", "check_against_measurements": {"summary": "The works were compared with published values for 30 pairs. The 6 pairs of solid elements, whose values rest on estimated surface energies, were 0.27 J/m² off (root mean square), but the 24 of a metal on a carbide, nitride or boride, mostly measured as liquid drops and then raised by 28% (the median by which the solid metals' calculated surface energies exceed their liquids' measured surface tensions), were 1.3 J/m² too high on average, and their differences hardly beat predicting none (1.15 against 1.26 J/m²). The work functions of 41 faces, nearly all of elements, were 0.31 eV off, and 0.11 eV too low on average. Works between other compounds, and the distance, are unchecked. About a fifth of the library was added after this comparison: most of its magnets, ordered alloys and semimetals, every crystal of over 24 atoms, and those with Pr, Nd or a noble gas.", "properties": {"work of separation": {"bar": "missed, with an error in a change of 1.18 J/m², against a bar of 0.45 and 1.44 for predicting no change", "least_change_taken_as_resolved": "1.45 J/m²"}, "contact potential": {"bar": "missed, with an error in a change of 0.41 eV, against a bar of 0.30 and 0.82 for predicting no change", "least_change_taken_as_resolved": "0.45 eV"}}}, "warnings": ["Nothing tests how far the two crystals would react in time, or whether this interface could be grown. Other faces, endings or oxygen contents can give very different values."], "substrate": {"formula": "TiGa3", "space_group": "I4/mmm", "lattice_lengths_A": [3.751, 3.751, 8.709], "face": "(101)", "cells_in_the_ending": 1, "outer_planes_before_relaxing": "Ga, Ti at 0.9 Å, Ga at 1.7 Å, Ga at 2.6 Å", "on_the_relaxed_bare_face": "each element's outermost atom lies at a depth of 0.0 Å for Ga and 0.9 Å for Ti", "bare_work_function_eV": 4.48}, "film": {"formula": "V2AlC", "space_group": "P6_3/mmc", "lattice_lengths_A": [2.88, 2.88, 13.097], "face": "(0001)", "cells_in_the_ending": 1, "outer_planes_before_relaxing": "V, C at 1.1 Å, V at 2.3 Å", "on_the_relaxed_bare_face": "each element's outermost atom lies at a depth of 0.0 Å for V, 1.1 Å for C and 4.4 Å for Al", "note": "The lattice lengths are the unstrained crystal's, and the bare levels the strained film's.", "bare_work_function_eV": 4.9}, "fit": "5 cells of V₂AlC(0001) on 2 of TiGa₃(101), with [1-100] along [11-1], in 35.6 Å² and 72 atoms; the film is strained by +2.6% and −3.5% in the plane and +0.3% along its normal", "values": {"work_of_separation_J_per_m2": 4.21, "shortest_distance_across_A": 2.42, "contact_potential_eV": 0.42}, "standard_errors": {}, "definitions": {"work_of_separation_J_per_m2": "The energy to part the interface into two relaxed slabs, with the film still strained.", "shortest_distance_across_A": "The shortest distance between an atom of the substrate and one of the film.", "contact_potential_eV": "The film's work function less the substrate's, on the bare faces that join."}, "search": ["the learned potential PET-MAD, with D3's dispersion, relaxed 64 placings of 4 pairs of endings, and has a work of separation of 4.55 J/m² for this one", "TiGa₃ ends, before relaxing and in one cell of its face, in Ga, Ti at 0.9 Å, Ga at 1.7 Å, Ga at 2.6 Å", "V₂AlC ends, before relaxing and in one cell of its face, in V, C at 1.1 Å, V at 2.3 Å"], "other_endings": ["in the same DFT with TiGa₃ ending in Ga, Ga at 0.9 Å, Ti at 1.7 Å, Ga at 2.6 Å, which ranks 0.22 J/m² behind: contact potential +0.48 eV and work of separation 4.00 J/m², with a bare work function of 4.42 eV for TiGa₃ and V–Ga nearest across (its joined cell's furthest atom, of Ga, moved 1.07 Å)"], "bonding": "shortest distance across 2.42 Å (V–Ga, the film's atom first); contacts within 1.17 times their covalent radii and 0.7 Å of both atoms' shortest: V–Ga 16.9 per nm² at 2.42–2.92 Å, V–Ti 11.2 per nm² at 2.74–3.05 Å", "structure": {"cell_A": [[-1.875, 4.741, 0.0], [-5.626, -4.741, 0.0], [0.0, 0.0, 40.32]], "symbols": "Ga Ga Ti Ga Ga Ga Ti Ga Ga Ga Ti Ga Ga Ga Ti Ga Ga Ga Ti Ga Ga Ga Ti Ga Ga Ga Ti Ga Ga Ga Ti Ga Al V C V Al V C V Al V C V Al V C V Al V C V Al V C V Al V C V Al V C V Al V C V Al V C V", "substrate_atoms": 32, "positions_from_the_learned_potential_A": [[-1.87, 3.68, 7.39], [-5.63, -2.67, 8.03], [-1.88, 0.25, 8.92], [-1.88, 2.99, 9.9], [-5.62, -3.75, 10.67], [-5.63, -0.97, 11.54], [-1.88, 1.77, 12.4], [-1.88, 4.52, 13.26], [-5.63, -2.23, 14.12], [-1.88, 0.53, 14.96], [-1.89, 3.28, 15.84], [-5.62, -3.48, 16.68], [-5.61, -0.79, 17.57], [-1.92, 1.97, 18.43], [-3.86, 0.0, 19.4], [-5.65, -2.15, 19.96], [-3.75, -1.06, 7.39], [-3.75, 2.08, 8.03], [-5.63, 0.25, 8.92], [-3.75, -1.75, 9.9], [-3.75, 1.0, 10.67], [-1.88, -0.97, 11.54], [-3.75, -2.97, 12.4], [-3.75, -0.23, 13.26], [-3.75, 2.52, 14.12], [-5.63, 0.51, 14.98], [-3.74, -1.49, 15.83], [-3.76, 1.27, 16.69], [-1.9, -0.62, 17.56], [-3.73, -2.8, 18.43], [-7.42, -0.03, 19.39], [-3.77, 3.01, 19.91], [-2.0, -1.52, 32.93], [-4.89, 1.94, 30.73], [-3.27, 1.61, 29.6], [-2.02, -1.55, 28.46], [-4.9, 1.89, 26.31], [-2.02, -1.58, 24.12], [-3.28, 1.61, 22.94], [-4.94, 1.91, 21.81], [-4.63, -2.47, 32.93], [-5.64, -3.75, 30.73], [-5.89, 0.67, 29.6], [-4.64, -2.5, 28.46], [-5.65, -3.8, 26.31], [-4.62, -2.48, 24.16], [-5.91, 0.69, 23.06], [-5.65, -3.73, 21.97], [-4.25, 0.38, 32.93], [-5.26, -0.91, 30.73], [-3.64, -1.23, 29.6], [-4.27, 0.34, 28.46], [-5.27, -0.95, 26.31], [-4.25, 0.36, 24.14], [-3.63, -1.23, 22.98], [-5.28, -0.83, 21.96], [-1.63, 1.32, 32.93], [-2.64, 0.04, 30.73], [-1.02, -0.28, 29.6], [-1.64, 1.29, 28.46], [-2.65, -0.0, 26.31], [-1.67, 1.28, 24.14], [-1.0, -0.31, 23.02], [-2.61, 0.02, 21.85], [-6.88, -0.57, 32.93], [-2.26, 2.88, 30.73], [-6.27, -2.18, 29.6], [-6.89, -0.61, 28.46], [-2.27, 2.84, 26.31], [-6.9, -0.61, 24.17], [-6.26, -2.16, 23.08], [-2.2, 2.88, 21.86]], "relaxed_positions_A": [[-1.87, 3.68, 7.39], [-5.63, -2.67, 8.03], [-1.88, 0.25, 8.92], [-1.88, 2.99, 9.9], [-5.62, -3.75, 10.67], [-5.63, -0.97, 11.54], [-1.88, 1.77, 12.4], [-1.88, 4.52, 13.26], [-5.63, -2.23, 14.12], [-1.88, 0.54, 14.97], [-1.88, 3.28, 15.85], [-5.63, -3.49, 16.68], [-5.61, -0.8, 17.6], [-1.93, 1.99, 18.45], [-3.9, 0.04, 19.44], [-5.64, -2.17, 20.0], [-3.75, -1.06, 7.39], [-3.75, 2.08, 8.03], [-5.63, 0.25, 8.92], [-3.75, -1.75, 9.9], [-3.75, 1.0, 10.67], [-1.88, -0.97, 11.54], [-3.75, -2.97, 12.4], [-3.75, -0.23, 13.26], [-3.75, 2.52, 14.12], [-5.63, 0.52, 14.97], [-3.74, -1.48, 15.85], [-3.76, 1.26, 16.7], [-1.89, -0.64, 17.61], [-3.72, -2.78, 18.43], [-7.36, -0.04, 19.48], [-3.78, 3.01, 19.95], [-2.01, -1.55, 32.96], [-4.89, 1.91, 30.76], [-3.27, 1.59, 29.63], [-2.02, -1.58, 28.49], [-4.9, 1.87, 26.34], [-2.03, -1.58, 24.16], [-3.27, 1.61, 22.98], [-4.93, 1.91, 21.86], [-4.64, -2.49, 32.96], [-5.64, -3.78, 30.76], [-5.9, 0.64, 29.63], [-4.65, -2.53, 28.49], [-5.65, -3.82, 26.34], [-4.63, -2.49, 24.2], [-5.91, 0.69, 23.09], [-5.65, -3.73, 22.01], [-4.26, 0.35, 32.96], [-5.27, -0.93, 30.76], [-3.65, -1.26, 29.63], [-4.28, 0.32, 28.49], [-5.28, -0.98, 26.34], [-4.25, 0.35, 24.17], [-3.63, -1.23, 23.01], [-5.28, -0.84, 21.99], [-1.63, 1.3, 32.96], [-2.64, 0.01, 30.76], [-1.02, -0.31, 29.63], [-1.65, 1.27, 28.49], [-2.65, -0.03, 26.34], [-1.67, 1.28, 24.18], [-1.01, -0.31, 23.06], [-2.6, 0.02, 21.88], [-6.89, -0.6, 32.96], [-2.27, 2.86, 30.76], [-6.27, -2.2, 29.63], [-6.9, -0.63, 28.49], [-2.28, 2.82, 26.34], [-6.91, -0.61, 24.21], [-6.27, -2.16, 23.11], [-2.2, 2.9, 21.9]], "largest_force_eV_per_A": 0.01}, "run_times": ["structure search with the learned potential PET-MAD and D3 (72 atoms): 156 s on 16 vCPUs (AMD EPYC).", "r²SCAN+rVV10 relaxation of a slab in our DFT code, 5 runs (32 to 72 atoms): 31 to 160 s each on 16 vCPUs (AMD EPYC, Intel Xeon).", "r²SCAN+rVV10 single point of a slab in our DFT code, 5 runs (32 to 72 atoms): 43 to 347 s each on 16 vCPUs (Intel Xeon)."]}